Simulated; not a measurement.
{"formula": "MgRuO4", "space_group": "P2_1/c", "property": "magnetic ground state among collinear orders", "method": {"name": "r²SCAN", "program": "dft", "known_error": "On oxides and halides that come out as metals without a U in our tests, it told rightly whether a magnet has a net moment or is an antiferromagnet in 25 of 44, and gave moments to 32 of 38 that have no magnetic order. Its competing phases and elements may have used one too. Put on one zero, their energies agreed within 0.13 meV per atom in nine of ten, but about one magnetic run in fifty ended in another state."}, "notes": ["The moments are spins alone, and a site's is that within a sphere whose radius is about 0.4 of its atom's shortest bond. That holds only a third to three quarters of a 4d or 5d ion's spin.", "A label such as O1 counts that element's sites, in the structure's order.", "Without a U, r²SCAN can turn an insulating oxide or halide with moments into a metal.", "r²SCAN can give a metal moments that are too large, or that the real one lacks, and can choose the wrong order."], "caution": "Some of these results are doubtful; see the notes after them.", "values": {"magnetic_order": "antiferromagnetic", "kind_of_order_is_decided_in_this_method": true, "net_moment_μB_per_formula_unit": 0.0, "site_moments_μB": {"Ru": [0.86, -0.86], "O1": [0.08, -0.08]}, "list_of_orders": [{"order": "the ground state's order (spins opposed in all of the Ru–Ru pairs at 3.58 Å, none at 4.63 Å and all at 5.52 Å)", "energy_meV_per_magnetic_atom": -37}, {"order": "spins opposed in all of the Ru–Ru pairs at 3.58 Å, none at 4.63 Å and none at 5.52 Å", "energy_meV_per_magnetic_atom": -34}, {"order": "spins opposed in half of the Ru–Ru pairs at 3.58 Å, all at 4.63 Å and none at 5.52 Å", "energy_meV_per_magnetic_atom": -21}, {"order": "spins opposed in half of the Ru–Ru pairs at 3.58 Å, none at 4.63 Å and none at 5.52 Å", "energy_meV_per_magnetic_atom": -17.4}, {"order": "parallel spins", "energy_meV_per_magnetic_atom": 0}]}, "structure": {"cell": {"a": 5.537, "b": 4.589, "c": 5.499, "beta": 113.35}, "sites": [["Mg", "2a", 0, 0, 0], ["Ru", "2d", 0.5, 0, 0.5], ["O", "4e", 0.1834, 0.1909, 0.369], ["O", "4e", 0.3542, 0.7242, 0.6712]], "relaxed_in": "r²SCAN", "starting_structure": "a calculated one from the Alexandria database"}, "ground_state": {"method": "r²SCAN", "program": "dft", "energy_above_hull_meV_per_atom": 67}, "notes_on_the_results": {"notes": ["By their coarse meshes of k-points, the list's energies can be several meV off.", "Spins are opposed in all of the Ru–Ru pairs at 3.58 Å and in none at 4.59 Å. The spins form alternating (1 0 −2) layers, 2.7 Å apart.", "This is the lowest state found from 11 collinear starts. The list's distances and energies, per Ru, are from rougher runs with fewer k-points, on the structure relaxed from parallel spins. With the two compared states relaxed and with the full k-points, this state lies 40 meV per Ru below parallel spins. The list leaves out further states, from −17.2 up.", "The ground state leaves out spin–orbit coupling, which is strong on Ru, and can change or remove the moments, and with them the order and any gap."]}}